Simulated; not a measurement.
{"series": "Knocking F, kicked with any ligands of its own, off bare Ru(0001), along the normal, after a modification (added F)", "what_changes": "the coverage, and with it the site", "about": "These values are gathered from the members' own records, and the series may have further members that aren't given here. A pair of members is compared in the methods that have both. The methods disagree on it if two put it in opposite orders, each by more than any stated margin, and it's otherwise too close to tell if one is within that margin. Signs are counted likewise. A percentage is null where the mean size is within the margin. Agreement between methods doesn't show that they're right.", "quantities": [{"quantity": "the least kick that takes it off, in eV", "methods_and_checks": ["Molecular dynamics in r²SCAN in VASP, on few k-points, with each threshold found to within 3%. Where surfaces are compared, each has one site, chosen for its few bonds to the host, and beside a foreign atom if any is. It needn't be the easiest site. A group's atoms all get the same velocity, and the threshold for a recoil of just one of them could be quite different. A sample was searched again in other functionals. Three thresholds in r²SCAN were checked against electron-beam damage. A threshold's largest part is the energy to free an atom, which was checked by 24 elements' cohesive energies, without zero-point or spin–orbit terms. In r²SCAN those are a mean of 0.36 eV (6%) off, and the differences between elements 0.51 eV (25%), of which 94% have the right sign. The three thresholds meet the marks that were set beforehand, but those differences miss theirs, of 20%, so a comparison between elemental solids is rough."], "members": [{"member": "1 in the cell, or 1.3 per nm²: F from atom 60, with 3 bonds to Ru", "note": "Its own record lists doubts.", "r²SCAN": 4.22}, {"member": "3 in the cell, or 4.0 per nm²: F from atom 60, with 3 bonds to Ru", "note": "Its own record lists doubts.", "r²SCAN": 4.2}]}, {"quantity": "the frozen removal energy, in eV", "methods_and_checks": ["In VASP, on few k-points. The energy to take the kicked atoms far away with every atom frozen, theirs and the slab's, as single points on the r²SCAN structure. The slab and the free atoms are each neutral, and each the lowest that a few starting spins led to. The other methods start from r²SCAN's electronic states, and only rVV10 has long-range dispersion. Nothing relaxes, so it's more than a desorption energy. It can't be measured."], "members": [{"member": "1 in the cell, or 1.3 per nm²: F from atom 60, with 3 bonds to Ru", "note": "Its own record lists doubts.", "r²SCAN": 4.17, "r²SCAN+rVV10": 4.26, "PBEsol": 4.53, "RPBE": 3.82}, {"member": "3 in the cell, or 4.0 per nm²: F from atom 60, with 3 bonds to Ru", "note": "Its own record lists doubts.", "r²SCAN": 4.14, "r²SCAN+rVV10": 4.23, "PBEsol": 4.51, "RPBE": 3.8}], "agreement": {"margin": 0.1, "all methods": {"on_each_member's_sign": {"agree": 2, "disagree": 0}, "on_each_pair's_order": {"agree": 0, "disagree": 0, "too_close_to_tell": 1}}, "r²SCAN+rVV10 against r²SCAN": {"on_each_member's_sign": {"agree": 2, "disagree": 0}, "on_each_pair's_order": {"agree": 0, "disagree": 0, "too_close_to_tell": 1}, "mean_difference": 0.09, "mean_absolute_difference_as_percent_of_the_mean_size": 2.2, "mean_absolute_difference_in_changes_between_members_as_percent_of_their_mean_size": null}, "PBEsol against r²SCAN": {"on_each_member's_sign": {"agree": 2, "disagree": 0}, "on_each_pair's_order": {"agree": 0, "disagree": 0, "too_close_to_tell": 1}, "mean_difference": 0.365, "mean_absolute_difference_as_percent_of_the_mean_size": 8.8, "mean_absolute_difference_in_changes_between_members_as_percent_of_their_mean_size": null}, "RPBE against r²SCAN": {"on_each_member's_sign": {"agree": 2, "disagree": 0}, "on_each_pair's_order": {"agree": 0, "disagree": 0, "too_close_to_tell": 1}, "mean_difference": -0.345, "mean_absolute_difference_as_percent_of_the_mean_size": 8.3, "mean_absolute_difference_in_changes_between_members_as_percent_of_their_mean_size": null}}}]}